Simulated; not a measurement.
{"title": "HF breaking the Si–Si chain bond of (*Si)(*SiH)₂SiH, on Si(110), with one H on each top Si atom", "sort": "cleavage of a chain bond", "process": "chemical etching, by neutral molecules or atoms in a vacuum, with no ions, light or solvent", "equation": "(*Si)(*SiH)₂SiH + HF(g) → (*Si)(*SiH)SiHF + *SiH₂", "notation": "A star marks an atom that is bound to the rest of the solid, a dot a dangling bond, and (g) one molecule or atom in the gas.", "surface": "Si(110), with one H on each top Si atom.", "molecules": ["HF, hydrogen fluoride"], "series": [{"series": "A molecule breaks one of a surface atom's bonds (the proton's relay: none; the surface: Si(110), with one H on each top Si atom; the site: 1; the bond: to *SiH (a chain bond); the atom's end groups: H; the atom's bonds to the solid: 3)", "what_changes": "the etchant", "here": "HF"}, {"series": "A molecule breaks one of a surface atom's bonds (the etchant: HF; the surface: Si(110), with one H on each top Si atom; the site: 1; the bond: to *SiH (a chain bond); the atom's end groups: H; the atom's bonds to the solid: 3)", "what_changes": "the proton's relay", "here": "none"}, {"series": "A molecule breaks one of a surface atom's bonds (the etchant: HF; the proton's relay: none; the surface: Si(110), with one H on each top Si atom; the site: 1; the atom's end groups: H; the atom's bonds to the solid: 3; the kind of bond: one to the solid)", "what_changes": "the bond", "here": "to *SiH (a chain bond)"}, {"series": "A molecule breaks one of a surface atom's bonds (the etchant: HF; the proton's relay: none; the surface: Si(110), with one H on each top Si atom; the site: 1; the bond: to *SiH (a chain bond); the atom's bonds to the solid: 3)", "what_changes": "the atom's end groups", "here": "H"}, {"series": "A molecule breaks one of a surface atom's bonds (the etchant: HF; the proton's relay: none; the atom's end groups: H; the atom's bonds to the solid: 3; the kind of bond: one to the solid)", "what_changes": "the surface and its site, and where an atom has unlike bonds the one that breaks", "here": "Si(110), with one H on each top Si atom; site 1; (*Si)(*SiH)₂SiH; bond to *SiH (a chain bond)"}], "method": {"slab": "The slab was cut from the bulk crystal, with 5 atomic layers and an H-capped back. The lowest layer and its H are held. For this record DFT relaxed all but the 24 held atoms of the slab's 84 (Si₆₀H₂₄), in a periodic cell of 11.53 by 10.87 Å at 90° (1.25 nm²) that is 25 Å high. The cell's sides and the held atoms' places were set beforehand, with our DFT code, another plane-wave PAW code.", "dft": "Plane-wave PAW DFT in VASP 6.6.1, with a cutoff of 500 eV, a 2×2 mesh of k-points shifted from Γ by 0.5 and 0.5 of a step, Gaussian smearing of 0.01 eV and a dipole correction. Each gas is one molecule in a box, at the same cutoff. The PAW datasets are VASP's F_GW_new, H_GW and Si, whose projectors are applied in real space on slabs. Structures were converged on r²SCAN+rVV10's own forces, to 0.03 eV/Å unless a doubt says otherwise, by our optimiser, in which a learned potential only chooses the next point. Each energy is then a single point from a fresh start, with its total moment held at a whole number. Where a closed shell on a slab had orbitals that polarise easily, or a narrow gap, a start with opposed moments was tried too, and a triplet if that won, if the gap was narrow or, in r²SCAN+rVV10, if one atom had filled and empty levels close together. A molecule with a small gap was tried at other total moments. Other methods began from r²SCAN+rVV10's moments, and on a slab kept an open shell's total. The lowest state is given, and that search can miss a lower one. The values in HSE06-D3(BJ), rev-vdW-DF2 and RPBE are such single points on r²SCAN+rVV10's structures, and not those methods' own minima or saddles. RPBE has no dispersion term, so can put a state that dispersion binds, as it does a large adsorbed molecule, far too high. Short launches in RPBE start each run, seed its spins, and print the charges of r²SCAN+rVV10's orbitals, which they then hold still. Their energies and forces, of which VASP can warn, aren't used. HSE06's exact exchange is on VASP's coarser grid (PRECFOCK = Fast), which by an estimate puts about 1% of such cases off by 0.02 to 0.05 eV, or over 10% of a small value.", "search": "Paths were searched with the potential PET-MAD (PET-MAD-S 1.6, learned from r²SCAN without spin), with D3(BJ) added. From 2 choices of reacting atoms it relaxed 104 poses with the bonds half made, tried to climb from 10 of them to saddles, and drove the bonds from 10 other starts, and found 9 paths, repeats included. 3 of the lowest paths were then tried in DFT. The record gives one that runs downhill from the gas if there is one, and otherwise the lowest, preferring those without side reactions. Each saddle has a negative curvature in DFT, and was followed down on both sides. A lower path, or another reaction altogether, may exist. Any barrier between the gas and the path's start wasn't searched for in DFT. Beside those counts, a second search from 26 new starts, with another learned potential, offered DFT one further path. The path that is given came from it. The lowest product was also sought by a second search, from new starts.", "clusters": "A value “on a cluster” is the slab's in HSE06-D3(BJ), plus the named method's less HSE06-D3(BJ)'s on H15FSi6, which is cut from each structure around the reacting atoms, with H on its 10 cut bonds. A gas is its own cluster. Those runs are PySCF's, all-electron and scalar-relativistic (X2C), with density fitting and no counterpoise correction. The functionals are in x2c-TZVPPall with added diffuse functions, and the VV10 and rVV10 terms are evaluated on densities that were converged without them. CCSD(T) is on restricted Hartree–Fock orbitals in x2c-TZVPPall, with a frozen core, and without the empty natural orbitals that MP2 and HSE06 hardly fill. MP2 adds those orbitals and the step to x2c-QZVPPall with diffuse functions, without extrapolating. Whatever the cluster leaves out, such as most of a molecule's binding by dispersion, stays the hybrid's. As a test of the cut, the change from r²SCAN+rVV10 to HSE06-D3(BJ) in the barrier differs by 0.00 eV between cluster and slab, or 0% of that value. In six steps of deposition, ωB97M-V's values on a cluster lay a mean 0.07 eV (6%) from its values on the whole slab in our DFT code, mostly binding more, and 0.19 eV (25%) for one adsorption.", "zero_point_terms": "They are harmonic, from the vibrations of 12 atoms at and around the reacting bonds, with all the others held. DFT's are from central differences of 0.03 Å, which soften the turning of an X–H, so that a free H₂'s or HF's reads up to about 200i cm⁻¹. "}, "known_errors": ["Where 17 saddles from the same search were set against experiments, mostly for small molecules on silicon and metals, r²SCAN+rVV10's energy from the gas was off by 0.38 eV on average (70% of their mean size), and too low in 16. Against seven measured activation energies of eliminations from silanes, halodisilanes and germanes in the gas, r²SCAN+rVV10 with zero-point terms was off by 0.18 eV on average (8%), and missed our mark on the changes between like reactions (0.28 eV off, or about 100% of their mean size). On those molecules ωB97M-V (7%) and CCSD(T) (5%) met our marks. The highest step of one atom's removal didn't predict the measured activation energies of eight whole etches of Si and SiO₂, and missed our mark. Three of those, all by halogens or their atoms, had a stage for which no path to a stable product was found, and the other five were off by 0.8 eV on average (about 80%). These checks, and any counts of repeated searches, are from calculations in our DFT code, another code. The quickest 26 of 28 steps that were searched afresh in both codes had the same sort of outcome, though in one a search found only a part of the path. Their r²SCAN+rVV10 barriers and other energies differed by a mean 0.018 eV (under 2%), and by at most 0.05 eV but for two reaction energies (0.13 and 0.28 eV), whose searches probably found different products. The other 2 weren't compared.", "In a random 44 steps with a whole barrier, a harder search from another seed moved that by a mean 0.04 eV (3%), and lowered no highest saddle by over 0.05 eV, but in two it found only a barrier 0.3 or 0.5 eV (5 or 48%) higher. Of eight with a partial or stray path, it lowered one by 1.05 eV (75% of those barriers' mean). Of 11 with no barrier, it gave a saddle in one. ", "Energies are electronic ones, extrapolated to no smearing, with no zero-point, thermal or entropy terms and no spin–orbit coupling. They hold for this slab and coverage, and the slab's size wasn't varied for this case."], "reacting_bonds": {"mechanism_searched": "The reacting Si atom gains F, and the Si atom from which it parts gains H.", "site_and_mechanism": "directly", "bonds_to_form": ["Si49–F85", "Si58–H86"], "bonds_to_break": ["F85–H86", "Si49–Si58"]}, "outcome": "One saddle was found on the path.", "values": [{"quantity": "barrier", "definition": "The energy of the saddle less that of the path's start.", "eV": {"r²SCAN+rVV10": 1.9, "CCSD(T) on a cluster": 2.26, "HSE06-D3(BJ)": 2.08, "rev-vdW-DF2": 1.79, "RPBE": 1.97, "ωB97M-V on a cluster": 2.11}, "agreement": "The slab's 3 methods with dispersion span 0.29 eV, or 15% of r²SCAN+rVV10's value.", "zero_point_term_to_add_eV": {"r²SCAN+rVV10": -0.12}}, {"quantity": "saddle's energy from the gas", "definition": "The energy of the saddle less that of the reactants apart. It's negative where the saddle lies below the gas's level.", "eV": {"r²SCAN+rVV10": 1.74, "CCSD(T) on a cluster": 2.16, "HSE06-D3(BJ)": 1.94, "rev-vdW-DF2": 1.65, "RPBE": 1.97, "ωB97M-V on a cluster": 1.98}, "agreement": "The slab's 3 methods with dispersion agree on the sign, and span 0.29 eV, or 17% of r²SCAN+rVV10's value. RPBE, without dispersion, has the same sign as r²SCAN+rVV10.", "zero_point_term_to_add_eV": {"r²SCAN+rVV10": -0.08}}, {"quantity": "reverse barrier", "definition": "The energy of the saddle less that of the path's end.", "eV": {"r²SCAN+rVV10": 1.97, "CCSD(T) on a cluster": 2.34, "HSE06-D3(BJ)": 2.01, "rev-vdW-DF2": 1.79, "RPBE": 1.66, "ωB97M-V on a cluster": 2.29}, "agreement": "The slab's 3 methods with dispersion span 0.22 eV, or 11% of r²SCAN+rVV10's value.", "zero_point_term_to_add_eV": {"r²SCAN+rVV10": -0.13}}, {"quantity": "adsorption energy", "definition": "The energy of the path's start less that of the reactants apart. It's negative where the gas binds, before it reacts. Only places near the reacting sites were searched.", "eV": {"r²SCAN+rVV10": -0.16, "CCSD(T) on a cluster": -0.1, "HSE06-D3(BJ)": -0.14, "rev-vdW-DF2": -0.14, "RPBE": 0.0, "ωB97M-V on a cluster": -0.13}, "agreement": "The slab's 3 methods with dispersion agree on the sign, and span 0.02 eV, or 12% of r²SCAN+rVV10's value.", "zero_point_term_to_add_eV": {"r²SCAN+rVV10": 0.04}}, {"quantity": "reaction energy", "definition": "The energy of the path's end less that of the reactants apart. It's negative where the step releases energy. The product is the minimum in which this path ends, and may not be the lowest.", "eV": {"r²SCAN+rVV10": -0.22, "CCSD(T) on a cluster": -0.19, "HSE06-D3(BJ)": -0.07, "rev-vdW-DF2": -0.14, "RPBE": 0.31, "ωB97M-V on a cluster": -0.31}, "agreement": "The slab's 3 methods with dispersion agree on the sign, and span 0.15 eV, or 68% of r²SCAN+rVV10's value. RPBE, without dispersion, has the opposite sign to r²SCAN+rVV10.", "zero_point_term_to_add_eV": {"r²SCAN+rVV10": 0.04}}], "rate_constants": {"about": "log₁₀ of rates in s⁻¹ over one saddle at one site, by harmonic transition-state theory. Each takes its method's energies, and r²SCAN+rVV10's quantum vibrations of the atoms that the zero-point terms cover, with those under 50 cm⁻¹ raised to that. The spread is that of the methods with dispersion. It isn't the whole error, since tunnelling, other paths, anharmonic motion and the other atoms' entropy are left out. None is given where a barrier is too low for the theory, or from a molecule that the method binds by under 3kT. They haven't been checked against measurements, and aren't rates of growth or etching.", "tables": [{"of": "From the gas over the saddle. It's for a free site and an ideal gas at 1 Torr, and holds while adsorbed molecules mostly desorb again. None is given where they would mostly fill the site.", "rates": [{"celsius": 25, "log10_per_second": {"r²SCAN+rVV10": -24.6, "CCSD(T) on a cluster": -31.6, "HSE06-D3(BJ)": -28.0, "rev-vdW-DF2": -23.1, "RPBE": -28.5, "ωB97M-V on a cluster": -28.7}, "spread_in_decades": 8.5}, {"celsius": 250, "log10_per_second": {"r²SCAN+rVV10": -12.6, "CCSD(T) on a cluster": -16.6, "HSE06-D3(BJ)": -14.5, "rev-vdW-DF2": -11.7, "RPBE": -14.8, "ωB97M-V on a cluster": -14.9}, "spread_in_decades": 4.9}, {"celsius": 600, "log10_per_second": {"r²SCAN+rVV10": -6.1, "CCSD(T) on a cluster": -8.4, "HSE06-D3(BJ)": -7.2, "rev-vdW-DF2": -5.5, "RPBE": -7.4, "ωB97M-V on a cluster": -7.4}, "spread_in_decades": 2.9}]}, {"of": "From the path's start over the saddle. The molecule can desorb instead, so this doesn't rank gases by how readily they react.", "rates": [{"celsius": 25, "log10_per_second": {"r²SCAN+rVV10": -18.2, "CCSD(T) on a cluster": null, "HSE06-D3(BJ)": -21.2, "rev-vdW-DF2": -16.3, "RPBE": null, "ωB97M-V on a cluster": -21.7}}]}, {"of": "Backwards from the path's end over the saddle.", "rates": [{"celsius": 25, "log10_per_second": {"r²SCAN+rVV10": -18.3, "CCSD(T) on a cluster": -24.7, "HSE06-D3(BJ)": -19.1, "rev-vdW-DF2": -15.3, "RPBE": -13.1, "ωB97M-V on a cluster": -23.9}, "spread_in_decades": 9.4}, {"celsius": 250, "log10_per_second": {"r²SCAN+rVV10": -4.8, "CCSD(T) on a cluster": -8.4, "HSE06-D3(BJ)": -5.2, "rev-vdW-DF2": -3.0, "RPBE": -1.8, "ωB97M-V on a cluster": -7.9}, "spread_in_decades": 5.4}, {"celsius": 600, "log10_per_second": {"r²SCAN+rVV10": 2.5, "CCSD(T) on a cluster": 0.4, "HSE06-D3(BJ)": 2.3, "rev-vdW-DF2": 3.6, "RPBE": 4.3, "ωB97M-V on a cluster": 0.7}, "spread_in_decades": 3.2}]}]}, "notes": ["A separate search over sites and conformers found no product of this equation alone that lies more than 0.05 eV below this path's."], "states": {"about": "All of these are r²SCAN+rVV10's, unless a key names another method. An atom's number is its place in the cell, and a bonded neighbour is any atom within about 1.3 times the sum of the covalent radii, which at a saddle can be a mere contact. Energies count from the surface before the step, with any arriving gas far away. An imaginary wavenumber is from DFT's curvature along a direction that the optimiser's model gave, so its size is roughly a lower limit. Stiff vibrations are the harmonic ones above 1300 cm⁻¹, of the atoms around the reacting bonds alone. A slab's gap and edges are those of the whole thin slab at its k-points, surface states and underside included, so they aren't the material's own. Those points omit Γ, so they can overstate even the slab's gap, and serve only to compare states. Where a molecule has no bound empty level, its LUMO is a state of its box. The dipole is the whole cell's, and is positive where its positive end is on top. Bader's charges are left out where their basins were doubtful, and on a slab with covalent bonds between like atoms, where their signs can mislead. Hirshfeld's are on another scale, and are usually several times smaller. ", "in_order": [{"state": "the surface before the step", "is": "a minimum", "lengths_Å": {"Si49–Si58": 2.34}, "stiff_vibrations_per_cm": [2144, 2145, 2147, 2151], "bonded_neighbours_Å": {"Si49": "H73 1.49, Si56 2.34, Si58 2.34, Si46 2.35", "Si58": "H82 1.49, Si51 2.34, Si49 2.34, Si40 2.35"}, "hirshfeld_charges_e": {"Si49": 0.07, "Si58": 0.07}, "gap_eV": {"r²SCAN+rVV10": 2.07, "HSE06-D3(BJ)": 2.51}, "band_edges_from_the_vacuum_eV": {"r²SCAN+rVV10": {"highest_filled": -5.31, "lowest_empty": -3.23}, "HSE06-D3(BJ)": {"highest_filled": -5.54, "lowest_empty": -3.03}}, "dipole_e_Å": 0.0}, {"state": "the arriving gas", "is": "a molecule of HF", "lengths_Å": {"F85–H86": 0.92}, "stiff_vibrations_per_cm": [4055], "bonded_neighbours_Å": {"F85": "H86 0.92", "H86": "F85 0.92"}, "hirshfeld_charges_e": {"F85": -0.22, "H86": 0.22}, "homo_lumo_gap_eV": {"r²SCAN+rVV10": 9.72, "HSE06-D3(BJ)": 10.73}}, {"state": "the path's start", "is": "a minimum", "energy_eV": -0.16, "lengths_Å": {"Si49–F85": 3.55, "Si58–H86": 2.76, "F85–H86": 0.93, "Si49–Si58": 2.35}, "stiff_vibrations_per_cm": [2068, 2151, 2163, 2169, 3803], "bonded_neighbours_Å": {"Si49": "H73 1.49, Si56 2.34, Si58 2.35, Si46 2.35", "Si58": "H82 1.51, Si51 2.34, Si40 2.34, Si49 2.35", "F85": "H86 0.93", "H86": "F85 0.93"}, "hirshfeld_charges_e": {"Si49": 0.07, "Si58": 0.07, "F85": -0.21, "H86": 0.15}, "gap_eV": {"r²SCAN+rVV10": 2.07, "HSE06-D3(BJ)": 2.51}, "dipole_e_Å": -0.26}, {"state": "the saddle", "is": "a saddle", "energy_eV": 1.74, "lengths_Å": {"Si49–F85": 1.93, "Si58–H86": 1.74, "F85–H86": 1.22, "Si49–Si58": 2.75}, "angles_deg": {"H86–F85–Si49": 67, "Si58–Si49–F85": 76, "F85–H86–Si58": 171, "Si49–Si58–H86": 41}, "imaginary_wavenumber_per_cm": 979, "stiff_vibrations_per_cm": [1398, 2083, 2135, 2153, 2159], "bonded_neighbours_Å": {"Si49": "H73 1.49, H86 1.84, F85 1.93, Si56 2.33, Si46 2.41, Si58 2.75", "Si58": "H82 1.51, H86 1.74, Si51 2.33, Si40 2.34, Si49 2.75", "F85": "H86 1.22, Si49 1.93", "H86": "F85 1.22, Si58 1.74, Si49 1.84"}, "hirshfeld_charges_e": {"Si49": 0.16, "Si58": 0.07, "F85": -0.16, "H86": 0.04}, "gap_eV": {"r²SCAN+rVV10": 2.02, "HSE06-D3(BJ)": 2.45}, "dipole_e_Å": -0.16}, {"state": "the path's end", "is": "a minimum", "energy_eV": -0.22, "lengths_Å": {"Si49–F85": 1.62, "Si58–H86": 1.48, "F85–H86": 2.27, "Si49–Si58": 3.56}, "stiff_vibrations_per_cm": [2156, 2165, 2188, 2205, 2221], "bonded_neighbours_Å": {"Si49": "H73 1.48, F85 1.62, Si46 2.35, Si56 2.35", "Si58": "H86 1.48, H82 1.49, Si40 2.32, Si51 2.34", "F85": "Si49 1.62", "H86": "Si58 1.48"}, "hirshfeld_charges_e": {"Si49": 0.23, "Si58": 0.12, "F85": -0.18, "H86": -0.08}, "gap_eV": {"r²SCAN+rVV10": 2.06, "HSE06-D3(BJ)": 2.49}, "dipole_e_Å": -0.08}]}, "structures": {"about": "Positions in Å of the reacting groups and the atoms that hold them, with the vacuum along +z. The minima and saddles are r²SCAN+rVV10's. The slab is periodic in its plane, so two bonded atoms may be printed a cell apart.", "the path's start": "Si40 7.69 6.80 12.94; Si46 5.77 2.73 12.97; Si49 5.76 4.09 14.88; Si51 9.62 4.08 14.87; Si56 3.84 5.44 14.88; Si58 7.70 5.41 14.83; H73 5.78 3.22 16.09; H82 7.74 6.33 16.03; F85 5.99 5.92 17.92; H86 6.63 6.14 17.28", "the saddle": "Si40 7.65 6.78 12.93; Si46 5.81 2.80 13.02; Si49 5.52 3.94 15.13; Si51 9.62 4.04 14.84; Si56 3.77 5.46 14.88; Si58 7.79 5.47 14.87; H73 5.08 2.68 15.80; H82 8.11 6.48 15.94; F85 5.97 4.44 16.95; H86 6.69 4.97 16.12", "the path's end": "Si40 7.74 6.87 12.90; Si46 5.74 2.67 12.98; Si49 5.24 3.55 15.10; Si51 9.54 4.12 14.88; Si56 3.83 5.42 14.91; Si58 7.96 5.84 14.97; H73 4.29 2.57 15.68; H82 8.54 6.84 15.91; F85 6.46 3.44 16.15; H86 6.59 5.61 15.47"}, "run_times": ["search for the step's paths with the learned potential PET-MAD and D3(BJ) (86 atoms): 453 s on 16 vCPUs (Intel Xeon).", "starts for a second search with the learned potential PET-MAD and D3(BJ) (86 atoms): 233 s on 8 vCPUs (AMD EPYC).", "searches for saddles and their ends with a learned potential, and not DFT (86 atoms): 49 s on one shared H100.", "single points on a second search's paths with the learned potential PET-MAD and D3(BJ) (86 atoms): 36 s on 4 vCPUs (AMD EPYC).", "search for the lowest product with the learned potential PET-MAD and D3(BJ) (86 atoms): 193 s on 16 vCPUs (AMD EPYC).", "first guesses at the step's saddles with the learned potential PET-MAD and D3(BJ) (86 atoms): 284 s on 16 vCPUs (AMD EPYC).", "relaxations with a learned potential, and not DFT (86 atoms): 29 s on one shared H100.", "checks of the proposed structures with the learned potential PET-MAD and D3(BJ) (86 atoms): 19 s on 8 vCPUs (AMD EPYC).", "single points of a molecule or a capped cluster in HSE06-D3(BJ), ωB97M-V, r²SCAN+rVV10, in a triple-zeta basis, in PySCF, 5 runs (2 to 22 atoms): 10 to 183 s each on 8 vCPUs (AMD EPYC, Intel Xeon).", "CCSD(T) of a molecule or a capped cluster in a triple-zeta basis, with MP2 in a quadruple-zeta one, in PySCF, 2 runs (2 to 20 atoms): 10 to 311 s each on 8 vCPUs (AMD EPYC).", "CCSD(T) of a molecule or a capped cluster in a triple-zeta basis, with MP2 in a quadruple-zeta one, in PySCF, 3 runs (22 atoms): 475 to 552 s each on 16 vCPUs (AMD EPYC, Intel Xeon)."]}